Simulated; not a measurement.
{"series": "Capture at the levels of Mn_Hf in monoclinic HfO₂", "what_changes": "the charge", "about": "These values are gathered from the members' own records, and the series may have further members that aren't given here. A pair of members is compared in the methods that have both. The methods disagree on it if two put it in opposite orders, each by more than any stated margin, and it's otherwise too close to tell if one is within that margin. Signs are counted likewise. A percentage is null where the mean size is within the margin. Agreement between methods doesn't show that they're right.", "quantities": [{"quantity": "the level above the valence band, in eV", "methods_and_checks": ["DFT, in supercells of 120 to 224 sites, with the screened hybrid HSE06, r²SCAN with 1/ε∞ of exact exchange (DD-r²SCAN), the middle-range hybrid HISS and plain r²SCAN. Each has its own band edges and its own curves, along the line between the two charges' minima. A small v is a vacancy. HSE06's levels passed their lab check, missing 55 measured ones, mostly in Si, Ge and GaN, by 0.13 eV on average (10% of the gap), while HISS's and r²SCAN's failed it. HSE06's differences within a host missed by 0.14 eV, nearly their own mean size, its only three in oxides were about 0.4 eV too shallow, and no gate oxide or silicon nitride was checked."], "members": [{"member": "(+2/+1)", "note": "Its own record has further notes.", "HSE06": 0.28, "DD-r²SCAN": 0.78}, {"member": "(+1/0)", "note": "Its own record has further notes. It's outside the gap in r²SCAN.", "HSE06": 0.54, "DD-r²SCAN": 1.01, "HISS": 1.01, "r²SCAN": -0.03}, {"member": "(0/-1)", "HSE06": 1.93, "DD-r²SCAN": 2.22, "HISS": 2.1, "r²SCAN": 1.78}, {"member": "(-1/-2)", "note": "Its own record has further notes.", "HSE06": 2.86, "DD-r²SCAN": 3.15, "HISS": 3.21, "r²SCAN": 2.44}]}, {"quantity": "the mean of the two charges' relaxation energies, in eV", "methods_and_checks": ["DFT, in supercells of 120 to 224 sites, with the screened hybrid HSE06, r²SCAN with 1/ε∞ of exact exchange (DD-r²SCAN), the middle-range hybrid HISS and plain r²SCAN. Each has its own band edges and its own curves, along the line between the two charges' minima. A small v is a vacancy. These missed their lab check: 20 in HSE06, mostly in GaN, were too large by 0.17 eV on average (53% of their mean), as an offset and not a factor, though changes within a host were good to 28%."], "members": [{"member": "(+2/+1)", "note": "Its own record has further notes. HSE06's and DD-r²SCAN's rest on an extended curve.", "HSE06": 0.95, "DD-r²SCAN": 1.11, "HISS": 1.24}, {"member": "(+1/0)", "note": "Its own record has further notes. HSE06's, DD-r²SCAN's and r²SCAN's rest on an extended curve. In HSE06 Mn_Hf(0) changes its electronic state on the way to the conduction band, probably as its remaining hole hops to the carrier's atom.", "HSE06": 1.08, "HISS": 1.3}, {"member": "(0/-1)", "HSE06": 1.29, "DD-r²SCAN": 1.32, "HISS": 1.4, "r²SCAN": 1.17}, {"member": "(-1/-2)", "note": "Its own record has further notes.", "HSE06": 1.5, "DD-r²SCAN": 1.54, "HISS": 1.65, "r²SCAN": 1.3}]}, {"quantity": "the classical barrier to capturing an electron, in eV, where the level is in the gap and the curves give one under 2.5", "methods_and_checks": ["DFT, in supercells of 120 to 224 sites, with the screened hybrid HSE06, r²SCAN with 1/ε∞ of exact exchange (DD-r²SCAN), the middle-range hybrid HISS and plain r²SCAN. Each has its own band edges and its own curves, along the line between the two charges' minima. A small v is a vacancy. These missed their lab check: half of 16 in HSE06 were 0.12 to 2.3 eV where the measured activation energy is under 0.09, so a high one doesn't show that the real capture is slow."], "members": [{"member": "(+2/+1)", "note": "Its own record has further notes. HSE06's is over 2.5."}, {"member": "(+1/0)", "note": "Its own record has further notes. HSE06's is over 2.5. In HSE06 Mn_Hf(0) changes its electronic state on the way to the conduction band, probably as its remaining hole hops to the carrier's atom."}, {"member": "(0/-1)", "note": "HSE06's, DD-r²SCAN's, HISS's and r²SCAN's rest on an extended curve."}, {"member": "(-1/-2)", "note": "Its own record has further notes. r²SCAN's rests on an extended curve."}]}, {"quantity": "the classical barrier to capturing a hole, in eV, where the level is in the gap and the curves give one under 2.5", "methods_and_checks": ["DFT, in supercells of 120 to 224 sites, with the screened hybrid HSE06, r²SCAN with 1/ε∞ of exact exchange (DD-r²SCAN), the middle-range hybrid HISS and plain r²SCAN. Each has its own band edges and its own curves, along the line between the two charges' minima. A small v is a vacancy. These missed their lab check: half of 16 in HSE06 were 0.12 to 2.3 eV where the measured activation energy is under 0.09, so a high one doesn't show that the real capture is slow."], "members": [{"member": "(+2/+1)", "note": "Its own record has further notes. DD-r²SCAN's rests on an extended curve.", "DD-r²SCAN": 0.03, "HISS": 0.04}, {"member": "(+1/0)", "note": "Its own record has further notes. HSE06's and DD-r²SCAN's rest on an extended curve.", "HSE06": 0.06, "DD-r²SCAN": 0.0, "HISS": 0.01}, {"member": "(0/-1)", "note": "DD-r²SCAN's rests on an extended curve."}, {"member": "(-1/-2)", "note": "Its own record has further notes. HSE06's is not found, as the level stops moving. r²SCAN's rests on an extended curve."}]}]}